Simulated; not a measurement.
{"formula": "Bi4Si3O12", "space_group": "I-43d", "property": "relaxed structure and ground state", "method": {"name": "optB88-vdW", "program": "VASP 6.6.1", "in_general": "The crystal is relaxed with density functional theory in VASP, a plane-wave PAW code, using optB88-vdW, a nonlocal van der Waals functional, with spin. DFT starts from a learned potential's guess (PET-MAD or PET-OMat) where that lies near the starting structure, and from the starting structure too where the guess goes far. A few collinear magnetic orders are tried wherever a moment survives, and the relaxation keeps the starting symmetry unless such an order lowers it. All this is at 0 K, for perfectly ordered crystals, without zero-point energy, spin–orbit coupling or a Hubbard U. VASP gives the energies, forces and stresses, and our own optimiser moves the atoms and the cell, with the stress corrected for the finite cutoff.", "caveats": ["Spin–orbit coupling, which is left out, may narrow this gap. In our tests on 266 insulators with bismuth, pooled over methods from PBE and r²SCAN to hybrids and G₀W₀, it took 0.45 eV off the gap in the median, and up to 1.7."]}, "structure": {"cell": {"a": 10.344}, "sites": [["Bi", "16c", 0.0815, 0.0815, 0.0815], ["Si", "12a", 0.375, 0, 0.25], ["O", "48e", 0.0388, 0.1193, 0.6902]], "relaxed_in": "optB88-vdW", "starting_structure": "a measured one from the Crystallography Open Database", "before_relaxation": {"space_group": "I-43d", "cell": {"a": 10.287}, "sites": [["Bi", "16c", 0.0849, 0.0849, 0.0849], ["Si", "12a", 0.375, 0, 0.25], ["O", "48e", 0.0389, 0.119, 0.691]]}}, "values": {"volume_Å3_per_atom": 14.56, "density_g_per_cm3": 6.67, "formation_energy_eV_per_atom": -2.186, "band_gap_eV": 3.98, "least_direct_gap_eV": 4.03, "magnetic_order": "none"}, "measured": ["Measured at an unlisted temperature: a = 10.287 Å (Zeitschrift für Kristallographie 212, 48, 1997; COD 9011510). The relaxed volume is 1.7% larger. In the measured cell, the relaxed fractional coordinates put every atom within 0.07 Å of its measured place."], "notes_on_the_results": {"notes": ["Relaxed Bi₄Si₃O₁₂: space group I-43d, 38 atoms in the primitive cell, 14.56 Å³ per atom, 6.67 g/cm³", "Neighbours: Bi has 6 O (3 at 2.21 and 3 at 2.58 Å). Si has 4 O at 1.64 Å [SiO₄ tetrahedron, angles 107 to 114°]. O has 1 Si at 1.64 Å and 2 Bi at 2.21 and 2.58 Å. The shortest Bi–Si distance is 3.56 Å and Bi–Bi 3.87 Å.", "Formation energy: −2.186 eV per atom, from rhombohedral Bi (space group R-3m), Si (space group Fd-3m) and O₂ molecules.", "Magnetism: no moments survive from a start with parallel spins.", "Band gap (optB88-vdW): 3.98 eV, indirect, from H to a point near k = (0.53, 0, 0). At their nearest, the two edges' k-points lie 0.28 Å⁻¹ apart. The least direct gap is 4.03 eV, at a point near k = (0.8, 0, 0). Spin–orbit coupling, which is left out, may narrow this gap. In our tests on 266 insulators with bismuth, pooled over methods from PBE and r²SCAN to hybrids and G₀W₀, it took 0.45 eV off the gap in the median, and up to 1.7. Here k is in the reciprocal axes of the conventional cell."]}, "run_times": {"this_calculation": ["The learned potential PET-MAD, first guess at the structure, which DFT may not use (38 atoms): 10 s on 4 vCPUs (AMD EPYC).", "VASP, optB88-vdW single point, 2 runs (38 atoms): 78 s (2×2×2 k-mesh, spin-polarised, light settings) and 3.0 min (32 k-points) on 32 vCPUs (AMD EPYC).", "The learned potential PET-OMat, finite-difference Hessian to precondition DFT's relaxation (38 atoms): 6 s on 4 vCPUs (AMD EPYC).", "VASP, optB88-vdW relaxation (38 atoms, 2×2×2 k-mesh, 3 steps): 3.2 min on 32 vCPUs (AMD EPYC).", "VASP, optB88-vdW single point with band energies (38 atoms, 3×3×3 k-mesh, bands at 58 k-points): 6.2 min on 32 vCPUs (AMD EPYC).", "Together these used 7.4 vCPU-hours."]}}